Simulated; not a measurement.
{"formula": "Ge2VO6", "space_group": "C2/c", "property": "relaxed structure and formation energy", "method": {"name": "r²SCAN+U (U = 1 eV on V)", "program": "dft", "known_error": "On oxides and halides with a U in our tests, it missed measured formation enthalpies by 0.03 eV per atom and volumes by 1% on average. Its competing phases and elements may have used one too. Put on one zero, their energies agreed within 0.13 meV per atom in nine of ten, but about one magnetic run in fifty ended in another state."}, "notes": ["A learned potential took the relaxation's first steps, and DFT finished it. No distortion of lower symmetry was looked for, except any that an order of spins or orbitals brings, so the crystal may be unstable against one.", "The hull is built from a list of measured and predicted phases of these elements, in the same method. Most of those were relaxed by a learned potential and then loosely by DFT, which in a few left the potential's cell as it was.", "The energies of the metals with a U, and of O₂, F₂ and Cl₂, each have a shift that is fitted to measured formation enthalpies.", "A label such as O1 counts that element's sites, in the structure's order.", "The formation energy is relative to diamond Ge, V's fitted energy and O₂'s fitted energy.", "In our tests on six oxides and oxyhalides of Ti or V with one d electron, the gap in r²SCAN with a U was 0.1 to 0.7 eV too narrow in three, but about 0.8 too wide in the three whose measured gaps are only 0.1 to 0.2 eV.", "r²SCAN+U can choose the wrong magnetic order, or give one to a crystal that really has none.", "A U can give moments to a compound with one d electron that really has none, as it does the metal SrVO₃, and VO₂, whose ions really pair."], "caution": "Some of these results are doubtful; see the notes after them.", "structure": {"cell": {"a": 9.955, "b": 8.81, "c": 5.516, "beta": 110.53}, "sites": [["Ge", "8f", 0.2036, 0.088, 0.2658], ["V", "4e", 0, 0.3989, 0.25], ["O", "8f", 0.1067, 0.4307, 0.6153], ["O", "8f", 0.1327, 0.0221, 0.9511], ["O", "8f", 0.1455, 0.2762, 0.2422]], "relaxed_in": "r²SCAN+U (U = 1 eV on V)", "before_relaxation": {"source": "a calculated one from the Alexandria database", "space_group": "C2/c", "cell": {"a": 10.116, "b": 8.94, "c": 5.588, "beta": 110.49}, "sites": [["Ge", "8f", 0.2038, 0.0873, 0.2672], ["V", "4e", 0, 0.3983, 0.25], ["O", "8f", 0.1069, 0.4316, 0.6152], ["O", "8f", 0.133, 0.0225, 0.9523], ["O", "8f", 0.146, 0.2747, 0.2421]]}}, "values": {"formation_energy_eV_per_atom": -2.007, "energy_above_hull_meV_per_atom": 97, "band_gap_eV": 1.14, "gap_is_direct": false, "least_direct_gap_eV": 1.19, "density_g_per_cm3": 4.28, "volume_Å3_per_atom": 12.59, "magnetic_order": "ferromagnetic", "kind_of_order_is_decided_in_this_method": true, "net_moment_μB_per_formula_unit": 1.0, "dimensions_of_bonding": 3, "is_polar": false, "nearest_neighbours_Å": {"Ge–O": 1.73, "V–O": 1.82}, "neighbours": {"Ge": "4 O (2 at 1.73, 1 at 1.75 and 1 at 1.78 Å) [GeO₄ tetrahedron, angles 104 to 113°]", "V": "6 O (2 at 1.82, 2 at 1.94 and 2 at 2.12 Å) [VO₆ octahedron, uneven bonds, angles 72 to 107°]", "O1": "1 Ge at 1.78 Å and 2 V at 1.94 and 2.12 Å", "O2": "2 Ge at 1.73 Å (132° apart)", "O3": "1 Ge at 1.75 Å and 1 V at 1.82 Å (Ge–O–V 144°)"}, "shortest_distances_of_other_pairs_Å": {"Ge–Ge": 3.16, "Ge–V": 3.21, "V–V": 3.28}, "lowest_mixture_of_other_formulas": [{"formula": "GeVO4", "space_group": "Cmmm", "share_of_atoms": 0.667, "formation_energy_eV_per_atom": -2.188, "structure_is_by_analogy": true}, {"formula": "GeO2", "space_group": "P4_2/mnm", "share_of_atoms": 0.333, "formation_energy_eV_per_atom": -1.917, "structure_is_from": "the Materials Project"}], "energy_above_that_mixture_meV_per_atom": 91}, "notes_on_the_results": {"notes": ["The crystal lies 97 meV per atom above another structure of this formula, one from our own calculations in space group P4_2/mnm. That structure has a formation energy of −2.104 eV per atom and 9.5 Å³ per atom, and is listed with 18 atoms in its primitive cell. On its own mesh of k-points, that structure's gap is 1.7 eV in r²SCAN+U (a full calculation may find another magnetic order, and a gap that differs by about 1 eV).", "Occupations of the d shells' natural orbitals, out of 1 for each spin, with U = 1 eV on V: V, majority 0.97, 0.33, 0.30, 0.23, 0.22 and minority 0.28 × 2, 0.17 × 2, 0.12.", "The electrons with a U may settle in several states, and this is the lowest that a search found in this cell.", "The band gap is indirect, from Γ to a point near k = (0, 0.78, 0). Both edges of the gap belong to the majority spin. The least direct gap within one spin lies at the zone-boundary point k = (1, 0, 0). Here k is in the reciprocal axes of the conventional cell."]}, "run_times": {"relaxation_and_ground_state": ["The learned potential PET-OMat, first guess at the structure, which DFT may not use (18 atoms): 10 s on 4 vCPUs (Intel Xeon).", "r²SCAN+U single point, 13 runs (18 atoms): from 8 s (36 k-points, light settings) to 70 s (175 k-points, spin-polarised) on 4 vCPUs, summing to 5.1 min.", "r²SCAN+U single point, 11 runs (spin-polarised): from 10 s (36 atoms, 24 k-points, light settings) to 96 s (72 atoms, 60 k-points) on 16 vCPUs (AMD EPYC), summing to 4.8 min.", "r²SCAN+U search for the lowest filling of the orbitals, 2 runs (18 atoms, 12 k-points, spin-polarised, light settings): 10 s to 6.5 min each on 4 vCPUs (Intel Xeon).", "r²SCAN+U relaxation (18 atoms, 90 k-points, spin-polarised, 7 steps): 5 s on one H100 GPU.", "r²SCAN+U single point with band energies, 2 runs (18 atoms, 240 k-points, spin-polarised): 4 s (bands at 106 k-points) and 4 s (bands at 17 k-points) on one H100 GPU.", "r²SCAN+U single point with band energies (18 atoms, 240 k-points, bands at 50 k-points, spin-polarised): 22 s on 16 vCPUs (AMD EPYC).", "Together these used 2.2 vCPU-hours and 13 s of an H100."]}}